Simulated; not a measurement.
{"formula": "Hf3O3N2", "space_group": "Cmcm", "property": "point defect", "of": {"defect": "O vacancy", "site": ["O", "8f", 0, 0.0436, 0.116]}, "method": {"name": "DD-RSH-CAM supercell at one k-point, with the atoms held where r²SCAN left them after a search in PBEsol, and corrected for its size", "program": "VASP 6.6.1, with our DFT code for the band gap and the permittivities, and pydefect 0.10.1 for the correction", "known_error": "Seven anion vacancies' levels were 0.2 eV from measured ones on average."}, "notes": ["Charges from +2 to −2 were calculated, in a supercell of 80 atoms whose images lie 10.5 Å apart. There, at one mean-value k-point, away from Γ, VASP relaxed eleven defect structures with PBEsol, and then, with r²SCAN, the best at each charge that the defect held. A relaxation stops, often at its first step in the second functional, once it is predicted to gain under 4 meV more in the first or 8 meV in the second, and that gain is counted. One that runs out of steps may have up to 50 meV left. The size correction (after Kumagai and Oba) uses a static permittivity of 12 to 22 by axis. Of two sites it is on the one that is lowest at a charge of +2, by 0.48 eV in PBEsol. Its other charges were started only there, and on another site its levels may differ.", "The remaining notes are on the crystal's structure and ground state.", "The gap in r²SCAN is typically 20 to 30% too narrow, by our tests."], "caution": "Some of these results are doubtful; see the notes after them.", "structure": {"cell": {"a": 4.031, "b": 10.51, "c": 10.535}, "sites": [["Hf", "4c", 0, 0.1918, 0.25], ["Hf", "8f", 0, 0.1438, 0.5571], ["O", "4c", 0, 0.7519, 0.25], ["O", "8f", 0, 0.0436, 0.116], ["N", "8f", 0, 0.3008, 0.0789]], "relaxed_in": "r²SCAN", "starting_structure": "a calculated one from the Materials Project"}, "values": {"host_band_gap_eV": 5.42, "stable_charges": [2, 1, 0, -1, -2], "further_charges_may_be_stable": true, "transition_levels": [{"charges": "+2/+1", "above_valence_band_eV": 2.79, "below_conduction_band_eV": 2.63}, {"charges": "+1/0", "above_valence_band_eV": 3.43, "below_conduction_band_eV": 1.99}, {"charges": "0/-1", "above_valence_band_eV": 4.84, "below_conduction_band_eV": 0.58}, {"charges": "-1/-2", "above_valence_band_eV": 5.13, "below_conduction_band_eV": 0.28}]}, "ground_state": {"method": "r²SCAN", "program": "our DFT code", "energy_above_hull_meV_per_atom": 25, "magnetic_order": "none"}, "notes_on_the_results": {"notes": ["VASP then ran DD-RSH-CAM on five of the defect's structures and on the perfect cell, with the atoms held. Those are the states that were stable in r²SCAN or might become so, and the hybrid hasn't tested any other charge. The valence-band top is the perfect cell's highest level, moved by r²SCAN's step from its k-point to the true top, and the gap of 5.4 eV is DD-RSH-CAM's by our DFT code. These values leave out spin–orbit coupling, which hardly changes the ground state's gap. DD-RSH-CAM's share of exact exchange falls from 100% at short range to 20% at long range, which is the inverse of the crystal's electronic permittivity, and is half way between at 0.3 Å. Where a band edge is made of d levels whose shell isn't full, DD-RSH-CAM's gap can be far too wide: by 1 to 3 eV in the monoxides from MnO to NiO (Liu et al., 2020, J. Phys.: Condens. Matter 32, 015502). In our tests it is 0.7 eV too wide in TiO₂, whose shell is empty, and in LiCoO₂, whose cobalt has no moment, it is 6.5 eV where HSE06 gives 4.2.", "As the Fermi level rises through the gap, the defect's charge goes from +2 to +1, then 0, then −1, then −2. (+2/+1) lies 2.79 eV above the valence-band top and 2.63 eV below the conduction-band bottom. (+1/0) lies 3.43 eV above the valence-band top and 1.99 eV below the conduction-band bottom. (0/−1) lies 4.84 eV above the valence-band top and 0.58 eV below the conduction-band bottom. (−1/−2) lies 5.13 eV above the valence-band top and 0.28 eV below the conduction-band bottom.", "Counting from the valence-band top, the study from r²SCAN's energies, in HSE06's gap of 4.6 eV, has (+2/+1) at 2.15 eV; (+1/0) at 2.81 eV; (0/−1) at 4.21 eV; (−1/−2) at 4.52 eV. That puts (+2/+1) 2.42 eV, (+1/0) 1.77 eV, (0/−1) 0.37 eV and (−1/−2) 0.06 eV below HSE06's conduction-band bottom.", "At a charge of +2, its 3 nearest Hf (at first 2.06 to 2.11 Å away) move about 0.25 Å outwards. At a charge of +1, with one unpaired electron and 71% of the atoms' spin on three Hf, its 3 nearest Hf (at first 2.06 to 2.11 Å away) move about 0.15 Å outwards. At a charge of 0, its 3 nearest Hf (at first 2.06 to 2.11 Å away) move by under 0.05 Å on average. At a charge of −1, with one unpaired electron and 59% of the atoms' spin on two Hf, its 3 nearest Hf (at first 2.06 to 2.11 Å away) move about 0.05 Å inwards. At a charge of −2, its 3 nearest Hf (at first 2.06 to 2.11 Å away) move about 0.1 Å inwards.", "That near the conduction-band bottom, and at so high a charge, (−1/−2) may not lie in the gap at all, given the error of the correction for the cell's size.", "The study in r²SCAN has these doubts, which the hybrid hasn't tested. With the Fermi level at the conduction-band bottom, N on O's site and a distant vacancy of N together cost 1.4 eV less, so there this vacancy may turn into such a pair.", "The remaining notes are on the crystal's structure and ground state.", "The crystal lies 25 meV per atom above another structure of this formula, one from our own calculations in space group Cmc2_1."]}, "run_times": {"this_property": ["Our DFT code, r²SCAN DFPT permittivity and Born charges with their ground state (16 atoms, 48 k-points, further k-points of its own for the field's response): 32 s on 16 vCPUs (AMD EPYC).", "Our DFT code, RPA@r²SCAN dielectric matrix at one q-point with its ground state (16 atoms, 3 k-points, 931 empty bands, 150 eV screening cutoff): 15 s on 16 vCPUs (AMD EPYC).", "Our DFT code, DD-RSH-CAM single point (16 atoms, 24 k-points): 52 s on 16 vCPUs (AMD EPYC).", "Our DFT code, DD-RSH-CAM's screened stand-in single point with band energies (16 atoms, 24 k-points, bands at 3 k-points): 58 s on 16 vCPUs (AMD EPYC).", "Our DFT code, r²SCAN single point (16 atoms, 48 k-points): 7 s on 4 vCPUs (Intel Xeon).", "Our DFT code, HSE06 single point with band energies (16 atoms, 24 k-points, bands at 3 k-points): 56 s on 16 vCPUs (Intel Xeon).", "Our DFT code, r²SCAN single point with band energies (16 atoms, 96 k-points, bands at 4 k-points): 12 s on 4 vCPUs (Intel Xeon 6975P-C).", "Our DFT code, r²SCAN DFPT Γ-point phonons, permittivity and Born charges with their ground state (16 atoms, 48 k-points, further k-points of its own for the field's response): 60 s on 16 vCPUs (AMD EPYC).", "pydefect, finite-size charge corrections, 17 runs: 1 to 3 s each on 4 vCPUs (AMD EPYC), summing to 41 s.", "Its runs, timed or not, include those on the perfect crystal, and the semilocal search for the defect's structures."]}}